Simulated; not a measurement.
{"formula": "Al2O3", "space_group": "R-3c", "property": "relaxed structure and ground state", "method": {"name": "r²SCAN0", "program": "dft", "in_general": "The crystal is relaxed with density functional theory in a plane-wave PAW code, using r²SCAN0, a hybrid of r²SCAN with a quarter of exact exchange, with spin. DFT starts from a learned potential's guess (PET-MAD or PET-OMat) where that lies near the starting structure, and from the starting structure too where the guess goes far. A few collinear magnetic orders are tried wherever a moment survives, and the relaxation keeps the starting symmetry unless such an order lowers it. All this is at 0 K, for perfectly ordered crystals, without zero-point energy, spin–orbit coupling, a Hubbard U or long-range dispersion forces. Here r²SCAN relaxes each crystal first and searches its magnetic orders. r²SCAN0 then relaxes it again on a coarser k-mesh, and its energy is corrected to the usual mesh by the change that r²SCAN shows between the two. In HSE06, where we tested it, that leaves an error of about 2 meV per atom in an insulator, and up to 20 in a metal. Where both functionals give a crystal no moments and a gap of over 0.15 eV, and r²SCAN shows that the coarser mesh displaces its structure, that is corrected in the same way."}, "structure": {"cell": {"a": 4.726, "c": 12.909}, "sites": [["Al", "12c", 0, 0, 0.1482], ["O", "18e", 0.3064, 0, 0.25]], "relaxed_in": "r²SCAN0", "starting_structure": "a measured one from the Crystallography Open Database", "before_relaxation": {"space_group": "R-3c", "cell": {"a": 4.758, "c": 12.99}, "sites": [["Al", "12c", 0, 0, 0.1477], ["O", "18e", 0.3062, 0, 0.25]]}}, "values": {"volume_Å3_per_atom": 8.32, "density_g_per_cm3": 4.07, "formation_energy_eV_per_atom": -3.392, "band_gap_eV": 9.74, "least_direct_gap_eV": 9.74, "magnetic_order": "none"}, "measured": ["Measured at 298 K: a = 4.758 Å and c = 12.990 Å (Schreyer et al., Journal of Applied Crystallography, 2014; COD 2300448). The relaxed volume is 2.0% smaller. In the measured cell, the relaxed fractional coordinates put every atom within 0.01 Å of its measured place."], "notes_on_the_results": {"notes": ["Relaxed Al₂O₃: space group R-3c, 10 atoms in the primitive cell, 8.32 Å³ per atom, 4.07 g/cm³", "Neighbours: Al has 6 O (3 at 1.84 and 3 at 1.96 Å) [AlO₆ octahedron, angles 80 to 101°]. O has 4 Al (2 at 1.84 and 2 at 1.96 Å). The shortest Al–Al distance is 2.63 Å.", "Formation energy: −3.392 eV per atom, from fcc Al (space group Fm-3m) and O₂ molecules.", "Magnetism: no moments.", "r²SCAN had relaxed the crystal to 8.50 Å³ per atom.", "Band gap (r²SCAN0): 9.74 eV, direct, at Γ. On this structure r²SCAN's gap is 7.41 eV, and direct."]}, "run_times": {"this_calculation": ["r²SCAN single point, 4 runs (10 atoms): from 4 s to 11 s (both of those: 448 k-points) on 4 vCPUs (Intel Xeon), summing to 25 s.", "r²SCAN relaxation (10 atoms, 100 k-points, 5 steps): 18 s on 4 vCPUs (Intel Xeon).", "r²SCAN0 relaxation (10 atoms, 50 k-points, 5 steps): 21 s on 16 vCPUs (Intel Xeon).", "r²SCAN single point with band energies, 2 runs (10 atoms, 5×5×5 k-mesh): 2 s (bands at 3 k-points) and 5 s (bands at 101 k-points) on 4 vCPUs (Intel Xeon).", "r²SCAN0 single point with band energies (10 atoms, 4×4×4 k-mesh, bands at 1 k-point): 12 s on 16 vCPUs (Intel Xeon).", "Together these used 12 vCPU-minutes."]}}